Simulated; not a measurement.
{"formula": "PtPS4", "space_group": "P-1", "property": "plasma frequency and Fermi velocity", "method": {"name": "r²SCAN+rVV10", "program": "The DFT code and BoltzTraP2 26.3.1", "known_error": "In our tests on 28 metals, its plasma frequencies missed the measured ones by 13% in the median and were mostly too high, most of all in the magnets Fe and FeSn, at 1.7 and 2.6 times the measured."}, "notes": ["BoltzTraP2 interpolated the bands from 991 irreducible k-points. The sums over the Fermi surface are at 300 K, without spin–orbit coupling. The plasma frequency is Drude's, unscreened. All electrons are taken to have one mean free path λ, which isn't calculated. Correlations that make electrons heavier are left out."], "caution": "The crystal's structure or ground state is in some doubt; see the notes after the results.", "values": {"plasma_frequency_eV": 1.39, "rms_fermi_velocity_1e5_m_per_s": 1.76, "resistivity_times_mean_free_path_1e-16_ohm_m2": 50.4, "lowest_plasma_frequency_eV": 0.71, "highest_plasma_frequency_eV": 1.92, "resistivity_times_mean_free_path_along_best_axis_1e-16_ohm_m2": 30.2, "resistivity_times_mean_free_path_along_worst_axis_1e-16_ohm_m2": 128}, "structure": {"cell": {"a": 5.959, "b": 6.411, "c": 7.67, "alpha": 85.45, "beta": 95.14, "gamma": 82.87}, "sites": [["Pt", "1a", 0, 0, 0], ["Pt", "1h", 0.5, 0.5, 0.5], ["P", "2i", 0.324, 0.787, 0.7727], ["S", "2i", 0.1061, 0.064, 0.7223], ["S", "2i", 0.1904, 0.5434, 0.6551], ["S", "2i", 0.3268, 0.755, 1.0397], ["S", "2i", 0.378, 0.2335, 0.339]], "relaxed_in": "r²SCAN+rVV10", "starting_structure": "a calculated one from the Alexandria database"}, "ground_state": {"method": "r²SCAN+rVV10", "program": "dft", "energy_above_hull_meV_per_atom": 126, "magnetic_order": "none"}, "notes_on_the_results": {"notes": ["The plasma frequency is 1.92 eV at 11° from [1−1−1], 1.28 at 17° from [11−1] and 0.71 at 17° from [101], with a root mean square of 1.39. On their own k-mesh, these sums have 0.58 states per eV and atom at the Fermi level.", "The resistivity times λ is 30.2 × 10⁻¹⁶ Ω m² at 15° from [1−1−1], 53.8 at 15° from [11−1] and 128 at 18° from [101], with a harmonic mean of 50.4.", "The remaining notes are on the crystal's structure and ground state.", "The crystal's relaxation moved far from the starting structure."]}, "run_times": {"this_property": ["r²SCAN+rVV10 single point with band energies, 5 runs (12 atoms, 168 k-points): from 16 s (bands at 141 k-points) to 39 s (bands at 991 k-points) on 16 vCPUs (AMD EPYC), summing to 1.8 min.", "BoltzTraP2, band interpolation and Boltzmann transport, 3 runs (12 atoms, 4 bands): from 2 s (141 irreducible k-points) to 5 s (991 irreducible k-points) on 4 vCPUs (Intel Xeon), summing to 10 s.", "Together these used 29 vCPU-minutes."]}}